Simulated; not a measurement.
{"material": "amorphous Ga₀.₆Ta₀.₄O₁.₁₆N₀.₅ on GaN", "family": "amorphous insulators on GaN and silicon carbide", "design": {"channel": "GaN", "host": "Ga", "guest": "Ta", "share": 0.4, "nitrogen": 0.3}, "what": "one cell of amorphous Ga₀.₆Ta₀.₄O₁.₁₆N₀.₅", "formula": "Ga26Ta17N21O50", "method": "Quenched from the melt with the learned potential PET-MAD, which also gave the vibrations, and relaxed with its cell in r²SCAN (our DFT code). The gap with vibrations is from one snapshot, so its difference from the gap at rest is noisy. A gap is at Γ. It passes over one filled level for every 20 anions, and up to as many empty ones that are spread over fewer than ten atoms. The optical permittivity is from r²SCAN in VASP.", "check_against_measurements": {"summary": "Barriers for holes were compared with 18 photoemission values from three groups, mostly of simple oxides on GaN. A change of insulator within one group's values was 0.63 eV off, against 1.03 eV for predicting no change, but among the metal oxides alone it was hardly better than predicting no change. Barriers for electrons failed the same check (1.6 eV off, no better than no change), and oxynitrides, the interface's own dipole and the other properties are unchecked.", "properties": {"barrier for holes": {"bar": "missed, with an error in a change of 0.63 eV, where 0.5 was allowed and predicting no change gives 1.03", "least_change_taken_as_resolved": "0.65 eV"}}, "failed": {"barrier for electrons": "an error in a change of 1.63 eV, against a bar of 0.50 and 1.60 for predicting no change"}}, "known_limit": "Against 12 measured cases on GaN and SiC, ten of this method's conduction edges were within about 0.8 eV, as often high as low. MgO's was about 3 eV too low, and that of an oxide of Al and Ti 1.5 eV too high. So a change in the barrier for electrons between insulators was no better than predicting none.", "caveats": ["By our own rule, a cell is partly crystallised if its cations' strongest Bragg peak is over half a perfect crystal's. Glassy ones have 0.15 to 0.4 of it, and some lie between.", "The hybrid's gaps of these glasses can miss those of real films by about 2 eV either way. Silica's is 9.9 eV against a measured 8.9 (Afanas'ev and Stesmans, 2000), and MgO's barriers on GaN are 2.3 eV for holes and 0.1 for electrons, against a measured 1.2 and 2.8 (Supardan and colleagues, 2019)."], "quench_ps": 15.0, "partly_crystallised": false, "density_g_cm3": 6.398, "optical_permittivity_zz": 4.267, "gap_ev": {"r2scan": 3.359, "hse06": 4.249, "dielectric_dependent_pbe0": 4.865, "dielectric_dependent_pbe0_with_vibrations": 4.807}, "cations": {"Ga": {"anions_around": 4.154, "median_bond_angstrom": 1.902}, "Ta": {"anions_around": 5.765, "median_bond_angstrom": 2.001}}, "largest_force_left_ev_angstrom": 0.067, "structure_from_learned_potential": {"lattice_angstrom": [[11.613, 0.0, 0.0], [0.0, 11.613, 0.0], [0.0, 0.0, 11.613]], "sites_fractional": [["O", 0.6614, 0.9453, 0.0792], ["O", 0.3666, 0.7253, 0.9182], ["O", 0.9893, 0.2566, 0.5934], ["N", 0.3351, 0.526, 0.5731], ["Ga", 0.3535, 0.0525, 0.6994], ["Ga", 0.8085, 0.3523, 0.0958], ["Ga", 0.4481, 0.0455, 0.0782], ["Ga", 0.7151, 0.5793, 0.0482], ["N", 0.729, 0.2704, 0.9645], ["O", 0.096, 0.4818, 0.61], ["N", 0.1997, 0.915, 0.2941], ["Ga", 0.6163, 0.2971, 0.4698], ["O", 0.1411, 0.6114, 0.4105], ["N", 0.1666, 0.235, 0.2049], ["O", 0.7269, 0.2607, 0.5944], ["Ta", 0.0846, 0.5265, 0.2876], ["Ga", 0.4069, 0.8611, 0.8491], ["O", 0.1791, 0.8467, 0.0322], ["O", 0.5098, 0.4116, 0.9441], ["Ga", 0.1332, 0.8161, 0.1862], ["O", 0.4575, 0.9076, 0.9946], ["Ga", 0.9897, 0.4107, 0.5247], ["O", 0.868, 0.792, 0.382], ["Ga", 0.7735, 0.3962, 0.8758], ["O", 0.2862, 0.8053, 0.5045], ["N", 0.4586, 0.2677, 0.4657], ["Ga", 0.3216, 0.5989, 0.2108], ["O", 0.1029, 0.4504, 0.1085], ["O", 0.2519, 0.5543, 0.8953], ["O", 0.3044, 0.0893, 0.8556], ["O", 0.901, 0.852, 0.8791], ["N", 0.718, 0.3589, 0.3536], ["O", 0.8544, 0.0618, 0.0438], ["Ga", 0.8517, 0.146, 0.5789], ["O", 0.6404, 0.868, 0.3878], ["N", 0.5841, 0.6566, 0.9884], ["N", 0.854, 0.483, 0.9935], ["O", 0.5889, 0.4498, 0.5774], ["O", 0.2875, 0.052, 0.0896], ["Ga", 0.2869, 0.2548, 0.826], ["Ta", 0.4742, 0.1093, 0.3889], ["Ta", 0.7436, 0.4242, 0.6379], ["O", 0.7859, 0.0028, 0.2758], ["Ta", 0.4503, 0.5718, 0.9296], ["O", 0.6707, 0.609, 0.3492], ["O", 0.4764, 0.5853, 0.7712], ["O", 0.6681, 0.4377, 0.1212], ["O", 0.1741, 0.6618, 0.1941], ["Ta", 0.7537, 0.2078, 0.3031], ["O", 0.0695, 0.0696, 0.9572], ["Ta", 0.5541, 0.3098, 0.0622], ["Ga", 0.6316, 0.9428, 0.2402], ["Ta", 0.5611, 0.718, 0.3678], ["O", 0.0751, 0.4391, 0.8237], ["N", 0.0394, 0.6553, 0.9587], ["O", 0.8665, 0.3569, 0.7478], ["O", 0.5497, 0.7937, 0.2097], ["Ta", 0.3609, 0.3435, 0.5794], ["Ga", 0.7947, 0.918, 0.4277], ["O", 0.3976, 0.6553, 0.3385], ["Ta", 0.0262, 0.2288, 0.3154], ["Ga", 0.8615, 0.9868, 0.8253], ["O", 0.2365, 0.8824, 0.8351], ["Ga", 0.9255, 0.7654, 0.0059], ["O", 0.0286, 0.0699, 0.1958], ["N", 0.8457, 0.4887, 0.529], ["O", 0.1, 0.1176, 0.4219], ["Ta", 0.6915, 0.1044, 0.9878], ["O", 0.6657, 0.2026, 0.1608], ["N", 0.6396, 0.1323, 0.3991], ["N", 0.4312, 0.9763, 0.4755], ["Ga", 0.2842, 0.6448, 0.4692], ["Ga", 0.9037, 0.9699, 0.1723], ["O", 0.2237, 0.0389, 0.5946], ["O", 0.3163, 0.3932, 0.746], ["Ga", 0.5743, 0.8056, 0.0503], ["O", 0.2551, 0.4592, 0.263], ["N", 0.9009, 0.2585, 0.1892], ["O", 0.148, 0.2169, 0.7423], ["O", 0.2257, 0.2955, 0.5251], ["Ga", 0.1341, 0.174, 0.5719], ["Ga", 0.4552, 0.8492, 0.5784], ["Ta", 0.193, 0.7122, 0.8889], ["Ga", 0.4882, 0.5786, 0.6163], ["Ga", 0.9803, 0.1673, 0.0648], ["Ga", 0.2005, 0.0707, 0.229], ["N", 0.9159, 0.1119, 0.7453], ["N", 0.0447, 0.3809, 0.3727], ["N", 0.4518, 0.9266, 0.7153], ["Ta", 0.0241, 0.4935, 0.969], ["Ga", 0.7959, 0.503, 0.3705], ["O", 0.2589, 0.3038, 0.9748], ["N", 0.5277, 0.155, 0.9938], ["Ta", 0.9915, 0.2494, 0.7851], ["N", 0.5253, 0.713, 0.5321], ["N", 0.1724, 0.6842, 0.7327], ["O", 0.7059, 0.4993, 0.778], ["O", 0.3776, 0.5374, 0.0825], ["N", 0.9716, 0.8259, 0.154], ["Ga", 0.8824, 0.7188, 0.2465], ["Ta", 0.2565, 0.3484, 0.1311], ["O", 0.7087, 0.0291, 0.8501], ["O", 0.3858, 0.2085, 0.6891], ["O", 0.9867, 0.2787, 0.9484], ["Ta", 0.2602, 0.9595, 0.4423], ["O", 0.8861, 0.1801, 0.4085], ["O", 0.3098, 0.1043, 0.3474], ["Ta", 0.2009, 0.5224, 0.7203], ["Ta", 0.2056, 0.9939, 0.9553], ["O", 0.7955, 0.7065, 0.0999], ["O", 0.4196, 0.3058, 0.1556], ["O", 0.816, 0.9958, 0.557], ["O", 0.4993, 0.0375, 0.2312], ["N", 0.9207, 0.5639, 0.2779]]}, "structure_after_r2scan": {"lattice_angstrom": [[11.602, 0.086, -0.019], [0.086, 11.441, 0.17], [-0.019, 0.17, 11.703]], "sites_fractional": [["O", 0.6635, 0.9474, 0.0832], ["O", 0.3609, 0.7302, 0.9302], ["O", 0.993, 0.2524, 0.595], ["N", 0.3321, 0.5319, 0.5745], ["Ga", 0.3577, 0.055, 0.6995], ["Ga", 0.809, 0.355, 0.0974], ["Ga", 0.4468, 0.0479, 0.0768], ["Ga", 0.714, 0.5816, 0.0454], ["N", 0.7303, 0.2741, 0.9676], ["O", 0.0941, 0.4841, 0.61], ["N", 0.2073, 0.9173, 0.2873], ["Ga", 0.6203, 0.2828, 0.471], ["O", 0.1364, 0.6076, 0.406], ["N", 0.1665, 0.2372, 0.2051], ["O", 0.7287, 0.2538, 0.596], ["Ta", 0.0842, 0.5236, 0.2846], ["Ga", 0.409, 0.8626, 0.8537], ["O", 0.1661, 0.8562, 0.0286], ["O", 0.5106, 0.415, 0.9445], ["Ga", 0.134, 0.8191, 0.1863], ["O", 0.4603, 0.9109, 0.9956], ["Ga", 0.9913, 0.4094, 0.5249], ["O", 0.8636, 0.7813, 0.3853], ["Ga", 0.7796, 0.3983, 0.8742], ["O", 0.2614, 0.8079, 0.4979], ["N", 0.4609, 0.2677, 0.4657], ["Ga", 0.322, 0.5955, 0.2122], ["O", 0.1041, 0.4517, 0.1074], ["O", 0.2575, 0.5573, 0.8906], ["O", 0.3104, 0.0914, 0.8546], ["O", 0.8978, 0.8467, 0.8817], ["N", 0.7168, 0.3533, 0.355], ["O", 0.8578, 0.061, 0.0419], ["Ga", 0.8565, 0.1384, 0.5811], ["O", 0.6379, 0.8675, 0.3895], ["N", 0.5785, 0.6587, 0.9912], ["N", 0.8514, 0.4879, 0.9914], ["O", 0.5836, 0.449, 0.5856], ["O", 0.2855, 0.0558, 0.08], ["Ga", 0.2914, 0.2588, 0.8274], ["Ta", 0.4684, 0.1106, 0.3857], ["Ta", 0.7414, 0.42, 0.6372], ["O", 0.7895, 0.999, 0.2769], ["Ta", 0.445, 0.5734, 0.9304], ["O", 0.6654, 0.6043, 0.3507], ["O", 0.4729, 0.5964, 0.7742], ["O", 0.6671, 0.4383, 0.1226], ["O", 0.175, 0.6618, 0.1913], ["Ta", 0.7553, 0.2022, 0.3041], ["O", 0.067, 0.0899, 0.9337], ["Ta", 0.5555, 0.311, 0.0653], ["Ga", 0.6321, 0.9458, 0.2426], ["Ta", 0.557, 0.7166, 0.3674], ["O", 0.0789, 0.4438, 0.8257], ["N", 0.0404, 0.6551, 0.9594], ["O", 0.8692, 0.3486, 0.7492], ["O", 0.5495, 0.7951, 0.2124], ["Ta", 0.3648, 0.345, 0.5787], ["Ga", 0.7932, 0.9113, 0.4296], ["O", 0.3941, 0.6553, 0.3387], ["Ta", 0.0287, 0.2236, 0.3157], ["Ga", 0.8561, 0.982, 0.8227], ["O", 0.2381, 0.8874, 0.8344], ["Ga", 0.9261, 0.763, 0.0117], ["O", 0.0333, 0.0663, 0.1869], ["N", 0.8439, 0.4836, 0.5274], ["O", 0.1078, 0.1045, 0.426], ["Ta", 0.6929, 0.106, 0.9888], ["O", 0.67, 0.1996, 0.1607], ["N", 0.6384, 0.1245, 0.3955], ["N", 0.4244, 0.9767, 0.476], ["Ga", 0.2773, 0.649, 0.4666], ["Ga", 0.9049, 0.9685, 0.1719], ["O", 0.2294, 0.0419, 0.6004], ["O", 0.3187, 0.3973, 0.7445], ["Ga", 0.5765, 0.8067, 0.0548], ["O", 0.2547, 0.4547, 0.2656], ["N", 0.9031, 0.2574, 0.1906], ["O", 0.1514, 0.2227, 0.7432], ["O", 0.2302, 0.297, 0.525], ["Ga", 0.1374, 0.1746, 0.5731], ["Ga", 0.4734, 0.859, 0.5825], ["Ta", 0.1904, 0.7153, 0.8867], ["Ga", 0.4851, 0.5812, 0.621], ["Ga", 0.9785, 0.1705, 0.0645], ["Ga", 0.2055, 0.0716, 0.2202], ["N", 0.9184, 0.1035, 0.7406], ["N", 0.0465, 0.3745, 0.3744], ["N", 0.4579, 0.9271, 0.7196], ["Ta", 0.0226, 0.4912, 0.9677], ["Ga", 0.7934, 0.4979, 0.3705], ["O", 0.2623, 0.3055, 0.9754], ["N", 0.5287, 0.1589, 0.995], ["Ta", 0.9955, 0.2371, 0.7914], ["N", 0.522, 0.7161, 0.532], ["N", 0.1679, 0.6899, 0.7324], ["O", 0.7118, 0.5017, 0.7724], ["O", 0.371, 0.5286, 0.084], ["N", 0.9715, 0.8213, 0.1582], ["Ga", 0.8797, 0.7151, 0.249], ["Ta", 0.26, 0.3507, 0.1297], ["O", 0.7077, 0.0336, 0.8517], ["O", 0.3926, 0.2125, 0.6899], ["O", 0.9809, 0.288, 0.9501], ["Ta", 0.2512, 0.9632, 0.4411], ["O", 0.8906, 0.1725, 0.4088], ["O", 0.3101, 0.1111, 0.3401], ["Ta", 0.1992, 0.5266, 0.7176], ["Ta", 0.2008, 0.0011, 0.9484], ["O", 0.792, 0.708, 0.1014], ["O", 0.4217, 0.3009, 0.1595], ["O", 0.816, 0.988, 0.5569], ["O", 0.4969, 0.0385, 0.2297], ["N", 0.9181, 0.5559, 0.2757]]}, "run_times": ["r²SCAN and HSE06 on the channel's crystal in our DFT code (4 atoms): 11 s on 16 vCPUs (Intel Xeon).", "melt, quench and vibrations of the glass with PET-MAD, 6 runs (114 atoms): 1,334 to 2,526 s each on 4 vCPUs (AMD EPYC, Intel Xeon).", "r²SCAN relaxation of the glass in our DFT code, 6 runs (114 atoms): 153 to 945 s each on 16 vCPUs (Intel Xeon).", "levels of the glass in our DFT code, once with HSE06 and twice with dielectric-dependent PBE0, 6 runs (114 atoms): 460 to 992 s each on 16 vCPUs (Intel Xeon).", "melt and quench of the insulator on the channel with PET-MAD, 10 runs (295 atoms): 1,318 to 2,660 s each on 16 vCPUs (AMD EPYC).", "r²SCAN relaxation of the stack in our DFT code, 10 runs (385 atoms): 457 to 805 s each on 16 vCPUs (Intel Xeon)."]}